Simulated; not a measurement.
{"formula": "Zr6AsCl15", "space_group": "Im-3m", "property": "spin–orbit splittings at the band edges", "method": {"name": "r²SCAN with spin–orbit coupling", "program": "dft", "known_error": "In our tests on 11 semiconductors with no atom heavier than tellurium, r²SCAN's split-off energies were typically 5% under the measured ones (in Carrier and Wei, arXiv:cond-mat/0403409), while its gaps are usually too narrow, and its spin splittings have had only one test against measurement (Sakano et al., arXiv:1205.3005)."}, "notes": ["The bands, and so the gap, were made self-consistent with spin–orbit coupling, with no atom moved.", "The crystal has an inversion, which with time reversal keeps every level twofold, so no band's spins are split.", "The remaining notes are on the crystal's structure and ground state.", "The gap of a halide in r²SCAN is typically 25 to 35% too narrow, by our tests."], "structure": {"cell": {"a": 10.272}, "sites": [["Zr", "12e", 0.2438, 0, 0], ["As", "2a", 0, 0, 0], ["Cl", "6b", 0, 0.5, 0.5], ["Cl", "24h", 0, 0.2494, 0.2494]], "relaxed_in": "r²SCAN", "starting_structure": "a guess, made by putting other elements into another crystal's structure, and relaxing or resizing it with learned potentials"}, "values": {"r²SCAN_gap_without_the_coupling_eV": 1.49, "r²SCAN_gap_with_the_coupling_eV": 1.48, "valence_top_at": "P", "conduction_bottom_at": "N", "valence_spin_splitting_meV": 0, "valence_spin_splitting_coefficient_α_eV_Å": 0, "conduction_spin_splitting_meV": 0, "conduction_spin_splitting_coefficient_α_eV_Å": 0}, "ground_state": {"method": "r²SCAN", "program": "dft", "energy_above_hull_meV_per_atom": 0, "magnetic_order": "none"}, "notes_on_the_results": {"notes": ["Without the coupling, neither edge is a threefold level that lies clear of the other bands, so no split-off energy is given."]}, "run_times": {"this_property": ["r²SCAN+SOC single point with band energies (22 atoms, 3×3×3 k-mesh, with a search for the band edges over many further k-points): 20 s on 16 vCPUs (Intel Xeon)."]}}